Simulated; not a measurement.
{"formula": "SrGeSe3", "space_group": "P2_1/c", "property": "electric field gradients and quadrupole couplings", "method": {"name": "r²SCAN+rVV10", "program": "dft", "known_error": "In our tests on 74 crystals, 83 quadrupole couplings of various elements lay typically 10% from the measured ones, and within 25% four times in five, though small ones can be far off."}, "notes": ["The gradients are for atoms at rest. Vzz is the tensor's principal value of largest size. A coupling is the size of eQVzz/h, for the isotope's tabulated quadrupole moment Q (Stone, IAEA, INDC(NDS)-0833, 2021). A site's number counts its element's sites in the structure's order."], "caution": "The crystal's structure or ground state is in some doubt; see the notes after the results.", "structure": {"cell": {"a": 9.452, "b": 6.203, "c": 11.971, "beta": 129.88}, "sites": [["Sr", "4e", 0.0332, 0.2358, 0.148], ["Ge", "4e", 0.4889, 0.6844, 0.9066], ["Se", "4e", 0.1842, 0.7165, 0.21], ["Se", "4e", 0.2158, 0.1999, -0.0063], ["Se", "4e", 0.5043, 0.7004, 0.1149]], "relaxed_in": "r²SCAN+rVV10", "starting_structure": "a calculated one from the Alexandria database"}, "values": {"sites": {"Sr": {"Vzz_1e21_V_per_m2": 3.05, "asymmetry": 0.43, "isotope": "87Sr", "quadrupole_coupling_size_MHz": 22.5, "highest_NQR_line_MHz": 3.69}, "Ge": {"Vzz_1e21_V_per_m2": -5.82, "asymmetry": 0.29, "Vzz_axis": "at 22° to its shortest bond (to Se)", "isotope": "73Ge", "quadrupole_coupling_size_MHz": 27.6, "highest_NQR_line_MHz": 4.57}, "Se1": {"Vzz_1e21_V_per_m2": 38.9, "asymmetry": 0.12}, "Se2": {"Vzz_1e21_V_per_m2": 39.8, "asymmetry": 0.13}, "Se3": {"Vzz_1e21_V_per_m2": -33.9, "asymmetry": 0.23}}}, "ground_state": {"method": "r²SCAN+rVV10", "program": "dft", "energy_above_hull_meV_per_atom": 77, "magnetic_order": "none"}, "notes_on_the_results": {"notes": ["By Löwdin's projections, Ge's p orbital along the axis of Vzz holds 0.78 electrons, and the two across it 0.73 each on average. These counts move charge from anions to cations, so they compare only between sites with like neighbours, and to about 0.03 electron. In our tests an imbalance of under 0.2 electron followed the gradient poorly.", "The remaining notes are on the crystal's structure and ground state.", "At its size, the gap in r²SCAN+rVV10 is typically 20 to 40% too narrow, by our tests, and can be under half the real one."]}, "run_times": {"this_property": ["r²SCAN+rVV10 single point with electric field gradients (20 atoms, 72 k-points): 24 s on 16 vCPUs (Intel Xeon).", "r²SCAN+rVV10 single point (20 atoms, 72 k-points): 46 s on 16 vCPUs (Intel Xeon).", "Together these used 19 vCPU-minutes."]}}